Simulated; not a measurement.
{"formula": "Ru2VGe", "space_group": "P4/mmm", "property": "magnetocrystalline anisotropy and orbital moments", "method": {"name": "r²SCAN with spin–orbit coupling, in the projected form, by second variation, summed by tetrahedra", "program": "dft", "known_error": "On 20 ferromagnetic metals in our tests, given their measured structures and orders, it had the measured easy direction for 16 and the anisotropy constant within a factor of two for 10, but another order can reverse its sign. r²SCAN has no unique form for spins that can tilt. On 60 random magnets with small cells, in the DFT code but with smearing, older PAW data and coarser k-meshes, the spin–orbit part in its multicollinear form, which we trust less, differed from the projected form's by a median of 21%, and had the other sign for 6. In the projected form, second variation came within 10% of self-consistent runs for 56 of the 58 of those that had both."}, "notes": ["The anisotropy is for 0 K, and includes the dipolar energy. We haven't tested the orbital moments against measurements.", "The remaining notes are on the crystal's structure and ground state.", "r²SCAN can give a metal moments that are too large, or that the real one lacks, and can choose the wrong order."], "structure": {"cell": {"a": 4.217, "c": 3.021}, "sites": [["Ru", "2e", 0, 0.5, 0.5], ["V", "1a", 0, 0, 0], ["Ge", "1c", 0.5, 0.5, 0]], "relaxed_in": "r²SCAN", "starting_structure": "a calculated one from the Open Quantum Materials Database"}, "values": {"anisotropy_constant_MJ_per_m3": -0.56, "anisotropy_energy_meV_per_magnetic_atom": -0.19, "easy_plane_at_right_angles_to": "c", "direction_is_clear_of_the_k_point_error": true, "orbital_moments_μB": {"spins along c": {"V": -0.016}, "spins along a": {"V": -0.006}}}, "ground_state": {"method": "r²SCAN", "program": "dft", "energy_above_hull_meV_per_atom": 77, "magnetic_order": "antiferromagnetic"}, "notes_on_the_results": {"notes": ["In the calculated order, spins are parallel out to 3.02 Å, and opposed in all of the V–V pairs at 4.22 Å and in all at 5.19 Å. The real crystal's pattern can be another.", "Spin–orbit coupling is added to the collinear state by second variation. In r²SCAN the spin moments within atomic spheres are V ±1.01 μB.", "The spins lie in the plane at right angles to c. Along c they cost 0.189 meV per magnetic atom more, so K = −0.56 MJ/m³, to within about 0.02 from the k-points and how they are summed.", "In meV per magnetic atom, the energy along a less that along c is made of −0.200 from spin–orbit coupling in second variation with smearing, +0.004 from removing the smearing and +0.007 from the dipolar fields between the atoms (without a sample's shape). Half the change in each element's spin–orbit energy is Ru −0.228, V +0.034, Ge +0.004. That splits what two elements cause together equally between them, and would add up to the first part if second order were exact.", "Orbital moments are means over a site's atoms, projected on orthogonalised (Löwdin) atomic orbitals, in second variation, and positive where parallel to the atom's spin.", "The dipolar part is summed over the spin density of the run without spin–orbit coupling. It leaves out each atom's field on itself, taking an atom to be all the points that lie nearest to it.", "In its projected form, r²SCAN sees the spin density only along the direction that is being tested, so a tilt of the spins away from that direction has no exchange field.", "The finest k-mesh has 3,456 points. The directions' energies are summed on it by tetrahedra, which have no smearing but converge more slowly with the k-mesh. The density, the spin and orbital moments and the elements' shares have a Gaussian smearing of 0.1 eV. The PAW data and the cutoff, of 495 eV, are the defaults of the DFT code.", "The remaining notes are on the crystal's structure and ground state.", "The crystal lies 77 meV per atom above another structure of this formula, one from the Materials Project in space group Fm-3m."]}, "run_times": {"this_property": ["r²SCAN single point (8 atoms, 432 k-points, spin-polarised): 52 s on 4 vCPUs (Intel Xeon).", "NumPy and SciPy, dipolar sum over the spin density: 7 s on 4 vCPUs (Intel Xeon).", "r²SCAN single point with force-theorem magnetic anisotropy, continued from the converged state (8 atoms, 432 k-points, 3,456-point k-mesh for the non-self-consistent bands, spin-polarised): 6.4 min on 4 vCPUs (Intel Xeon).", "Together these used 30 vCPU-minutes."]}}